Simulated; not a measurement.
{"formula": "CsTl2BiI6", "space_group": "R3", "property": "orbital make-up of the electronic states", "method": {"name": "r²SCAN+rVV10, with Löwdin's projections of the states", "program": "our DFT code", "known_error": "In our tests on 61 crystals, our DFT code and VASP agreed within 0.05 eV on a centre and 1 point on a share nine times in ten, but another choice of orbitals often changes a share by 10 to 60% of itself, and typically moves a centre by 0.1 eV, or by 0.3 for an early metal's d and 0.7 for a metal's p."}, "notes": ["Our DFT code projects the states on free atoms' orbitals, made orthogonal by Löwdin's method, and our own script averages over energy, so counts and shares are approximate.", "A shell's centre is the mean energy of the middle 80% of its filled states, over all its element's atoms, and its marks are the means around their 10% and 90% points. Its count includes its share of the bonds, so a formally empty shell has one too.", "Energies are from the valence-band top, and states are counted down to −17 eV. A shell may have gaps between its marks, so its centre is a mean and needn't be a level. Weight in a distant band can pull a mark far out, and the centre too.", "The shares of the highest filled and the lowest empty state are means over any states that are degenerate with them. Those within 0.3 eV can differ, since a flatter band nearby can outweigh that state.", "The rest of the states lies in shells that aren't named, such as most elements' outer s, or in no orbital, as between the atoms. Most metals' empty p shells aren't projected on, so their neighbours' counts and shares take in part of that weight.", "The empty d shell of Cs isn't projected on, so the other atoms' shares take in part of that weight.", "These states are calculated without spin–orbit coupling, which would split Bi 6p, Cs 5p, I 5p and Tl 6p.", "The remaining notes are on the crystal's structure and ground state.", "Without spin–orbit coupling, the gap in r²SCAN+rVV10 of a compound of Pb, Bi or Po can be far wider than the real one, as it is in PbTe and Bi₂Te₃.", "With spin–orbit coupling a gap in r²SCAN+rVV10 is usually too narrow, so it needn't be nearer the real one than the gap without."], "values": {"filled_shells": {"Cs 5p": {"electrons_per_atom": 6.0, "centre_eV": -7.97, "lower_mark_eV": -8.0, "upper_mark_eV": -7.9}, "Tl 6s": {"electrons_per_atom": 2.0, "centre_eV": -4.05, "lower_mark_eV": -5.1, "upper_mark_eV": -0.4}, "Tl 6p": {"electrons_per_atom": 1.0, "centre_eV": null, "lower_mark_eV": null, "upper_mark_eV": -1.2}, "Bi 6s": {"electrons_per_atom": 2.0, "centre_eV": -10.53, "lower_mark_eV": -12.8, "upper_mark_eV": -4.8}, "Bi 6p": {"electrons_per_atom": 2.3, "centre_eV": null, "lower_mark_eV": null, "upper_mark_eV": -2.8}, "I 5p": {"electrons_per_atom": 5.3, "centre_eV": -1.57, "lower_mark_eV": -3.4, "upper_mark_eV": -0.7}}, "shares_within_0.3_eV_of_the_valence_band_top_percent": {"I 5p": 71, "Tl 6s": 24, "Tl 6p": 2, "Bi 6s": 1, "Bi 6p": 1, "the rest": 1}, "shares_within_0.3_eV_of_the_conduction_band_bottom_percent": {"Bi 6p": 50, "I 5p": 25, "Tl 6p": 13, "the rest": 11}, "shares_of_the_highest_filled_state_percent": {"I 5p": 70, "Tl 6s": 27, "Bi 6p": 1, "the rest": 1}, "shares_of_the_lowest_empty_state_percent": {"Bi 6p": 47, "I 5p": 20, "Tl 6p": 19, "the rest": 13}}, "structure": {"cell": {"a": 8.591, "c": 22.922}, "sites": [["Cs", "3a", 0, 0, 0], ["Tl", "3a", 0, 0, 0.1853], ["Tl", "3a", 0, 0, 0.7112], ["Bi", "3a", 0, 0, 0.5207], ["I", "9b", 0.0407, 0.3737, 0.1093], ["I", "9b", 0.0804, 0.7243, 0.2703]], "relaxed_in": "r²SCAN+rVV10", "starting_structure": "a calculated one from the Alexandria database"}, "ground_state": {"method": "r²SCAN+rVV10", "program": "our DFT code", "energy_above_hull_meV_per_atom": 74, "magnetic_order": "none"}, "notes_on_the_results": {"notes": ["Part of Tl 6p lies far down, among the s bands, which pull its lower mark down to −12.0 eV, and can pull its centre too, which comes out at −3.56 eV, so neither is given as a value.", "Part of Bi 6p lies far down, among the s bands, which pull its lower mark down to −10.0 eV, and can pull its centre too, which comes out at −3.72 eV, so neither is given as a value.", "The highest energy at which Cs 5p holds most of the states is −7.90 eV, and the next band begins 2.60 eV above that."]}, "run_times": {"this_property": ["Our DFT code, r²SCAN+rVV10 single point with density of states (10 atoms, 4×4×4 k-mesh, 8×8×8 k-mesh for the density of states): 58 s on 16 vCPUs (Intel Xeon)."]}}